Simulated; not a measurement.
{"formula": "CoNb4Te4", "space_group": "Pbam", "property": "electric field gradients and quadrupole couplings", "method": {"name": "r²SCAN+rVV10", "program": "dft", "known_error": "In our tests on 74 crystals, none a known magnet or with a U, 83 quadrupole couplings lay typically 10% from the measured ones, but small ones can be far off, and in four salts with nearly degenerate d orbitals Fe's Mössbauer splittings were mostly 1.6 to 3 times too large."}, "notes": ["The gradients are for atoms at rest. Vzz is the tensor's principal value of largest size. A coupling is the size of eQVzz/h, for the isotope's tabulated quadrupole moment Q (Stone, IAEA, INDC(NDS)-0833, 2021). A site's number counts its element's sites in the structure's order.", "Spin–orbit coupling is left out, which can move the gradients at and beside Te. In our tests it moved some heavy elements' by next to nothing, and Bi's in Bi₂Se₃ by over half.", "At Co, Te1, Te2, Te3 and Te4, a coarser mesh of k-points may change the gradient by up to a quarter, or by 0.04 × 10²¹ V/m² where it is small.", "The gradients are those of the magnetic state, whose order, uneven filling of the orbitals or slight distortion can give a site a gradient or an asymmetry that the structure's symmetry forbids. Where it makes a site's atoms differ, the largest is given. An NQR line leaves out the hyperfine field of that order, which would split it.", "The remaining notes are on the crystal's structure and ground state.", "r²SCAN+rVV10 can give a metal moments that are too large, or that the real one lacks, and can choose the wrong order."], "caution": "Some of these results are doubtful; see the notes after them.", "values": {"sites": {"Co": {"Vzz_1e21_V_per_m2": -1.53, "asymmetry": 0.09, "isotope": "59Co", "quadrupole_coupling_size_MHz": 15.5, "highest_NQR_line_MHz": 3.33}, "Nb1": {"Vzz_1e21_V_per_m2": 7.09, "asymmetry": 0.85, "Vzz_axis": "at 28° to its shortest bond (to Co)", "isotope": "93Nb", "quadrupole_coupling_size_MHz": 54.8, "highest_NQR_line_MHz": 8.59}, "Nb2": {"Vzz_1e21_V_per_m2": 6.96, "asymmetry": 0.84, "Vzz_axis": "at 27° to its shortest bond (to Co)", "isotope": "93Nb", "quadrupole_coupling_size_MHz": 53.9, "highest_NQR_line_MHz": 8.45}, "Nb3": {"Vzz_1e21_V_per_m2": 7.39, "asymmetry": 0.74, "Vzz_axis": "at 28° to its shortest bond (to Co)", "isotope": "93Nb", "quadrupole_coupling_size_MHz": 57.2, "highest_NQR_line_MHz": 9.09}, "Nb4": {"Vzz_1e21_V_per_m2": -6.71, "asymmetry": 0.99, "isotope": "93Nb", "quadrupole_coupling_size_MHz": 51.9, "highest_NQR_line_MHz": 7.92}, "Te1": {"Vzz_1e21_V_per_m2": 6.73, "asymmetry": 0.96}, "Te2": {"Vzz_1e21_V_per_m2": -8.4, "asymmetry": 0.6}, "Te3": {"Vzz_1e21_V_per_m2": -8.51, "asymmetry": 0.62}, "Te4": {"Vzz_1e21_V_per_m2": -6.67, "asymmetry": 0.99}}}, "structure": {"cell": {"a": 10.575, "b": 18.343, "c": 4.823}, "sites": [["Co", "4e", 0, 0, 0.25], ["Nb", "4g", 0.0649, 0.1204, 0], ["Nb", "4g", 0.2108, 0.964, 0], ["Nb", "4h", 0.1031, 0.8892, 0.5], ["Nb", "4h", 0.1942, 0.06, 0.5], ["Te", "4g", 0.1673, 0.6022, 0], ["Te", "4g", 0.1746, 0.8114, 0], ["Te", "4h", 0.1069, 0.2065, 0.5], ["Te", "4h", 0.142, 0.4365, 0.5]], "relaxed_in": "r²SCAN+rVV10", "starting_structure": "a calculated one from the Materials Cloud three-dimensional crystals database, as copied in the data set Massive Atomic Diversity"}, "ground_state": {"method": "r²SCAN+rVV10", "program": "dft", "energy_above_hull_meV_per_atom": 0, "magnetic_order": "antiferromagnetic"}, "notes_on_the_results": {"notes": ["By Löwdin's projections, Nb1's d orbitals hold 4.32 electrons, and dxy + dx²−y² − (dxz + dyz)/2 − dz² is +0.14, with z along the axis of Vzz; Nb2's d orbitals hold 4.32 electrons, and dxy + dx²−y² − (dxz + dyz)/2 − dz² is +0.15, with z along the axis of Vzz; Nb3's d orbitals hold 4.33 electrons, and dxy + dx²−y² − (dxz + dyz)/2 − dz² is +0.14, with z along the axis of Vzz. These counts move charge from anions to cations, so they compare only between sites with like neighbours, and to about 0.03 electron. A positive imbalance makes Vzz more positive, but uneven p orbitals, which aren't counted, often outweigh it.", "Where the asymmetry is near 1, Vzz's sign and axis say little."]}, "run_times": {"this_property": ["r²SCAN+rVV10 single point with electric field gradients, 2 runs (36 atoms, spin-polarised): 9.3 min (72 k-points) and 22 min (165 k-points) on 16 vCPUs (AMD EPYC).", "r²SCAN+rVV10 single point (36 atoms, 112 k-points, spin-polarised): 18 min on 16 vCPUs (AMD EPYC).", "Together these used 13 vCPU-hours."]}}